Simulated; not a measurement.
{"formula": "TiV5Sn2", "space_group": "P-4m2", "property": "optical response and colour of a metal", "method": {"name": "r²SCAN", "program": "dft", "known_error": "In our tests on 21 metals, its reflectance near 633 nm missed the measured one by 4 percentage points in the median, but by 19 to 28 in copper, TiN and AuAl₂, and in an earlier test by 38 in VN."}, "notes": ["The spectrum is that of independent particles, without local fields or spin–orbit coupling. The free electrons' damping isn't calculated, but taken as 0.1 eV. The transitions between bands are smeared by 0.1 eV, and their lifetimes, which would smooth peaks and dips, are left out.", "A reflectance is a flat surface's at normal incidence, and the colour is that of its mirror reflection in daylight. They and ε are means over polarisations. The film is free-standing and has that mean ε, and the sunlight is AM1.5G. The sphere is far smaller than the wavelength, and a value for a range is a mean over photon energy.", "These are the figures of the magnetic order that is given, and can change much with that order. The plasma energy and colour can be far off if the moments are false. Its magnetic order, with its orbitals, has less symmetry than the structure, and so adds to any difference between polarisations. Domains, or warmth, would average that part out.", "The lowest plasmon is taken as the first energy at which ε₁ rises through zero with an ε₂ under 2, or under 5 if that zero is sharp. The strongest peak of energy loss can lie far higher. Over 8 eV ε₁ often grazes zero, so the plasmon can be many eV wide, and another zero could have counted. Its energy hasn't been tested against measurement.", "The remaining notes are on the crystal's structure and ground state.", "r²SCAN can give a metal moments that are too large, or that the real one lacks, and can choose the wrong order.", "r²SCAN's large moments on V made several metals' volumes over 5% too large in our tests."], "caution": "The crystal's structure or ground state is in some doubt; see the notes after the results.", "structure": {"cell": {"a": 5.061, "c": 5.077}, "sites": [["Ti", "1a", 0, 0, 0], ["V", "1d", 0, 0, 0.5], ["V", "4k", 0.2472, 0.5, 0.2482], ["Sn", "2g", 0, 0.5, 0.7454]], "relaxed_in": "r²SCAN", "starting_structure": "a calculated one from the Open Quantum Materials Database"}, "values": {"unscreened_plasma_energy_of_free_electrons_eV": 1.62, "polarisation_of_plasmon_and_onset": "along c", "lowest_plasmon_eV": 17.66, "interband_onset_eV": null, "reflectance_percent": {"450 nm": 51, "550 nm": 55, "633 nm": 54, "650 nm": 54}, "permittivity_at_633_nm": {"ε1": 6.1, "ε2": 25}, "interband_ε2": {"0.5 eV": 47, "0.75 eV": 47, "1 eV": 37, "1.25 eV": 31, "1.5 eV": 28, "2 eV": 25, "3 eV": 18, "5 eV": 8.3}, "colour_CIELAB": {"L*": 79, "a*": -2, "b*": 3, "C*": 3}, "sunlight_absorbed_by_an_opaque_piece_percent": 44, "daylight_through_a_10_nm_film_percent": 19, "width_of_hyperbolic_range_eV": null, "absorption_of_a_small_sphere_in_water_um2_per_um3": {"400 to 700 nm": 12, "700 to 1350 nm": 4.2}, "mean_interband_ε2_from_800_to_2500_nm": 37}, "ground_state": {"method": "r²SCAN", "program": "dft", "energy_above_hull_meV_per_atom": 67, "magnetic_order": "ferrimagnetic", "kind_of_order_is_decided_in_this_method": false}, "notes_on_the_results": {"notes": ["The free electrons' plasma energy is 1.62 eV (1.6 across c and 1.8 along c). The plasmon is given for light polarised along c, where the crystal conducts best. That polarisation's ε₁ first rises through zero at 0.12 eV, but with an ε₂ of 164 that is too damped to count as a plasmon. The lowest zero that is sharp, or has little loss, is the plasmon at 17.66 eV.", "For light polarised along c, the ε₂ of the transitions between bands is already over 1 at 0.3 eV, the lowest energy that is looked at, so no onset is given. A clear window, in which it stays under 1 just above the plasmon, is looked for only where the plasmon lies under 5 eV.", "At 633 nm, depending on the polarisation, the reflectance runs from 50 to 57%, a contrast of 7 points.", "The absorption of a small sphere of it in water has no strong, clear peak between 0.5 and 5 eV, but rises to 58 μm² per μm³ by 5 eV. The sphere's plasmon needs ε₁ near −3.5 and a small ε₂.", "From 2.11 eV to 3.08 eV, ε₁ is negative for one polarisation and positive for another, and that is the widest of several such stretches. But to count as hyperbolic it has to be larger in size than ε₂ in both, and no such range is 0.05 eV wide. Within that stretch it comes nearest at 2.91 eV, where ε is −0.32 + 19i across c and 1.7 + 18i along c.", "The order of its spins splits polarisations that the structure makes alike, so its contrast between polarisations and any hyperbolic range may owe something to that order, and aren't given as values.", "The remaining notes are on the crystal's structure and ground state.", "The magnetic order is undecided, since most of the net moment is that of V spins, alone or in chains or layers, on which the other spins' couplings largely cancel, and no order was obtained that differs only in that these alternate.", "In its magnetic order, a distortion strains the crystal by up to 0.9% and shifts atoms by up to 0.06 Å, which is averaged out in the structure that is given."]}, "run_times": {"this_property": ["r²SCAN single point with independent-particle optics (8 atoms, 700 k-points, 175-point k-mesh for the optics, 123 bands, k·p interpolation between the k-points, spin-polarised): 69 s on 16 vCPUs (AMD EPYC)."]}}